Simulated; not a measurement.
{"material": "β-Al₀.₇₅Ga₁.₂₅O₃/β-Al₀.₂₅In₀.₅Ga₁.₂₅O₃ on β-Ga₂O₃(010)", "family": "junctions of β-Ga₂O₃'s alloys", "design": {"substrate": "beta-Ga2O3", "face": "010", "first": "beta-Al0.75Ga1.25O3", "second": "beta-Al0.25In0.5Ga1.25O3"}, "junction": "β-Al₀.₇₅Ga₁.₂₅O₃/β-Al₀.₂₅In₀.₅Ga₁.₂₅O₃ on β-Ga₂O₃(010)", "structure": "β-gallia", "substrate": "β-Ga₂O₃", "face": "(010)", "method": {"program": "dft", "version": "0.2.0 for most permittivities and relaxations of superlattices", "settings": "PAW at 520 eV. Each layer is relaxed in r²SCAN as a strained bulk crystal. Its band edges are those of a dielectric-dependent hybrid, which is PBE0 with its share of exact exchange set once to the inverse of the layer's electronic permittivity in r²SCAN. r²SCAN adds the shifts from a finer k-mesh and from spin–orbit coupling. The potentials at the atoms of an r²SCAN superlattice line up the two layers, whose middles are held while the interfaces relax, and the barriers are the mean of its two interfaces'."}, "check_against_measurements": {"summary": "The barrier for electrons was compared with 10 measured junctions of β-(Al,Ga)₂O₃ on β-Ga₂O₃ (Bhuiyan et al., 2020, 2021 and 2023; Wakabayashi et al., 2018), each a valence offset from photoemission plus measured gaps, with up to 52% Al, which was rounded to eighths. Its mean error was 0.07 eV in a value and 0.12 eV in a change between two junctions, but nine of the ten come from one laboratory and are uncertain by 0.15 to 0.2 eV, and four are on (100), which isn't offered here since its calculated value depends by up to 0.2 eV on where the alloy's cell is cut. The barrier for holes, on which the type of alignment rests, failed its check, and the face's effect, alloys with In or more Al, other substrates and the gaps are unchecked.", "properties": {"barrier for electrons": {"bar": "met", "least_change_taken_as_resolved": "0.2 eV"}}, "failed": {"barrier for holes": "an error in a change of 0.133 eV, against a bar of 0.06 and 0.125 for predicting no change"}}, "warnings": "An alloy is one small ordered cell, the interfaces are undoped, and the atoms don't vibrate. Whether a layer could be grown, or would relax its strain, separate or take another structure, is untested.", "definitions": "The barrier for electrons is the second layer's conduction edge less the first's, and that for holes is the first's valence edge less the second's. Of the four methods, the last is the result, and the only one that the check against measurements speaks of. The substrate only sets the lattice in the plane. Strain is positive under tension, against a lattice that in an alloy is interpolated linearly between calculated ones.", "barriers_from_the_first_layer_into_the_second_eV": {"r²SCAN": {"electrons": -1.007, "holes": 0.09}, "HSE06": {"electrons": -1.016, "holes": 0.041}, "dielectric-dependent hybrid": {"electrons": -1.1, "holes": -0.101}, "that hybrid with spin–orbit coupling": {"electrons": -1.099, "holes": -0.1}}, "calculated_alignment": "straddling (type I)", "layers": [{"material": "β-Al₀.₇₅Ga₁.₂₅O₃", "is_an_ordered_model_of_an_alloy": true, "strains_along_the_cell_vectors_in_the_plane_percent": [1.24, 1.39], "principal_strains_in_the_plane_percent": [1.22, 1.45], "strain_along_the_growth_percent": -1.25, "mean_bonds_A": {"Al–O": 1.943, "Ga–O": 1.996, "Ga–O in tetrahedra": 1.851}, "electronic_permittivity_r2scan": 3.47, "share_of_exact_exchange": 0.288, "orbitals_of_the_edges_r2scan": {"valence": {"O 2p": 0.985, "Ga 4p": 0.005}, "conduction": {"O 2s": 0.302, "O 2p": 0.054, "Al 3s": 0.13, "Ga 4s": 0.495, "Ga 4p": 0.018}}, "gap_eV": {"r²SCAN": 3.505, "HSE06": 4.651, "dielectric-dependent hybrid": 5.781, "that hybrid with spin–orbit coupling": 5.781}, "structure_before_relaxing_A": {"symbols": ["O", "O", "O", "O", "O", "O", "O", "O", "O", "O", "O", "O", "Al", "Al", "Al", "Ga", "Ga", "Ga", "Ga", "Ga"], "cell": [[5.809, 0.0, 0.0], [-2.925066, 11.899769, 0.0], [0.0, 0.0, 2.967325]], "positions": [[0.156354, 1.963462, 0.0], [2.764431, 2.05866, 0.0], [0.04208, 5.902285, 0.0], [2.841854, 5.997484, 0.0], [0.119503, 9.841109, 0.0], [2.72758, 9.936307, 0.0], [4.304387, 0.047599, 1.483662], [1.582036, 3.891225, 1.483662], [4.190113, 3.986423, 1.483662], [-1.306179, 7.913346, 1.483662], [1.301898, 8.008545, 1.483662], [-1.420453, 11.85217, 1.483662], [2.990452, 4.045922, 0.0], [-0.106518, 7.853848, 0.0], [1.356015, 1.903963, 1.483662], [1.527919, 9.995806, 1.483662], [4.354899, 1.070979, 0.0], [-1.470965, 10.82879, 0.0], [-0.008432, 4.878905, 1.483662], [2.892366, 7.020864, 1.483662]]}, "structure_after_relaxing_A": {"symbols": ["O", "O", "O", "O", "O", "O", "O", "O", "O", "O", "O", "O", "Al", "Al", "Al", "Ga", "Ga", "Ga", "Ga", "Ga"], "cell": [[5.809, 0.0, 0.0], [-2.925066, 11.899769, 0.0], [0.0, 0.0, 2.95376]], "positions": [[0.21836, 1.962715, 0.0], [2.754704, 2.111545, -0.0], [0.033759, 5.935364, -0.0], [2.833933, 5.91884, 0.0], [0.085036, 9.783703, 0.0], [2.744145, 9.946777, -0.0], [4.305986, 0.058262, 1.47688], [1.589529, 3.864084, 1.47688], [4.138182, 4.002829, 1.47688], [-1.268801, 7.844284, 1.47688], [1.271935, 7.977441, 1.47688], [-1.406892, 11.941722, 1.47688], [2.953981, 4.054633, -0.0], [-0.094406, 7.811038, 0.0], [1.396392, 1.922382, 1.47688], [1.501408, 10.006443, 1.47688], [4.375224, 1.144055, -0.0], [-1.46109, 10.853336, -0.0], [-0.026263, 4.848927, 1.47688], [2.89422, 7.009311, 1.47688]]}}, {"material": "β-Al₀.₂₅In₀.₅Ga₁.₂₅O₃", "is_an_ordered_model_of_an_alloy": true, "strains_along_the_cell_vectors_in_the_plane_percent": [-1.38, -2.45], "principal_strains_in_the_plane_percent": [-3.1, -1.11], "strain_along_the_growth_percent": 1.56, "mean_bonds_A": {"In–O": 2.13, "Al–O": 1.965, "Ga–O": 2.013, "Ga–O in tetrahedra": 1.839}, "electronic_permittivity_r2scan": 3.72, "share_of_exact_exchange": 0.269, "orbitals_of_the_edges_r2scan": {"valence": {"O 2p": 0.985, "Ga 3d": 0.011}, "conduction": {"O 2s": 0.292, "O 2p": 0.061, "In 5s": 0.196, "In 5p": 0.008, "Al 3s": 0.04, "Ga 4s": 0.389, "Ga 4p": 0.012}}, "gap_eV": {"r²SCAN": 2.587, "HSE06": 3.676, "dielectric-dependent hybrid": 4.58, "that hybrid with spin–orbit coupling": 4.582}, "structure_before_relaxing_A": {"symbols": ["O", "O", "O", "O", "O", "O", "O", "O", "O", "O", "O", "O", "In", "In", "Al", "Ga", "Ga", "Ga", "Ga", "Ga"], "cell": [[5.809, 0.0, 0.0], [-2.925066, 11.899769, 0.0], [0.0, 0.0, 3.157062]], "positions": [[0.156354, 1.963462, 0.0], [2.764431, 2.05866, 0.0], [0.04208, 5.902285, 0.0], [2.841854, 5.997484, 0.0], [0.119503, 9.841109, 0.0], [2.72758, 9.936307, 0.0], [4.304387, 0.047599, 1.578531], [1.582036, 3.891225, 1.578531], [4.190113, 3.986423, 1.578531], [-1.306179, 7.913346, 1.578531], [1.301898, 8.008545, 1.578531], [-1.420453, 11.85217, 1.578531], [2.990452, 4.045922, 0.0], [-0.106518, 7.853848, 0.0], [1.356015, 1.903963, 1.578531], [1.527919, 9.995806, 1.578531], [4.354899, 1.070979, 0.0], [-1.470965, 10.82879, 0.0], [-0.008432, 4.878905, 1.578531], [2.892366, 7.020864, 1.578531]]}, "structure_after_relaxing_A": {"symbols": ["O", "O", "O", "O", "O", "O", "O", "O", "O", "O", "O", "O", "In", "In", "Al", "Ga", "Ga", "Ga", "Ga", "Ga"], "cell": [[5.809, 0.0, 0.0], [-2.925066, 11.899769, 0.0], [0.0, 0.0, 3.165765]], "positions": [[0.203464, 1.845783, -0.0], [2.67586, 1.873616, 0.0], [0.049843, 5.74516, -0.0], [2.825002, 6.118782, 0.0], [0.179458, 10.02687, -0.0], [2.751245, 10.048528, -0.0], [4.339961, 0.11527, 1.582882], [1.483257, 3.700347, 1.582882], [4.283417, 3.840409, 1.582882], [-1.41233, 8.013077, 1.582882], [1.376556, 8.134524, 1.582882], [-1.459439, 11.873457, 1.582882], [2.944301, 4.003379, 0.0], [-0.081469, 7.884607, -0.0], [1.30467, 1.785459, 1.582882], [1.595114, 10.135021, 1.582882], [4.351385, 1.062431, 0.0], [-1.442604, 10.926703, -0.0], [0.000137, 4.782432, 1.582882], [2.871512, 7.081836, 1.582882]]}}], "superlattice": {"thicknesses_A": {"β-Al₀.₂₅In₀.₅Ga₁.₂₅O₃": 11.1, "β-Al₀.₇₅Ga₁.₂₅O₃": 10.3}, "atoms_held": [2, 5, 9, 12, 16, 19, 22, 25, 29, 32, 36, 39, 44, 47, 50, 53, 58, 61, 64, 67, 71, 74, 78, 81, 85, 88, 93, 96, 100, 103, 107, 110, 113, 116, 121, 124, 127, 130, 135, 138], "structure_before_relaxing_A": {"symbols": ["O", "O", "O", "O", "O", "O", "O", "O", "O", "O", "O", "O", "O", "O", "O", "O", "O", "O", "O", "O", "O", "O", "O", "O", "O", "O", "O", "O", "O", "O", "O", "O", "O", "O", "O", "O", "O", "O", "O", "O", "O", "O", "In", "In", "In", "In", "In", "In", "In", "Al", "Al", "Al", "Ga", "Ga", "Ga", "Ga", "Ga", "Ga", "Ga", "Ga", "Ga", "Ga", "Ga", "Ga", "Ga", "Ga", "Ga", "Ga", "Ga", "Ga", "O", "O", "O", "O", "O", "O", "O", "O", "O", "O", "O", "O", "O", "O", "O", "O", "O", "O", "O", "O", "O", "O", "O", "O", "O", "O", "O", "O", "O", "O", "O", "O", "O", "O", "O", "O", "O", "O", "O", "O", "O", "O", "Al", "Al", "Al", "Al", "Al", "Al", "Al", "Al", "Al", "Al", "Al", "Ga", "Ga", "Ga", "Ga", "Ga", "Ga", "Ga", "Ga", "Ga", "Ga", "Ga", "Ga", "Ga", "Ga", "Ga", "Ga", "Ga"], "cell": [[5.809, 0.0, 0.0], [-2.925066, 11.899769, 0.0], [0.0, 0.0, 21.418338]], "positions": [[0.203464, 1.845783, 0.0], [0.203464, 1.845783, 3.165765], [0.203464, 1.845783, 6.33153], [0.203464, 1.845783, 9.497295], [2.67586, 1.873616, 3.165765], [2.67586, 1.873616, 6.33153], [2.67586, 1.873616, 9.497295], [0.049843, 5.74516, 0.0], [0.049843, 5.74516, 3.165765], [0.049843, 5.74516, 6.33153], [0.049843, 5.74516, 9.497295], [2.825002, 6.118782, 3.165765], [2.825002, 6.118782, 6.33153], [2.825002, 6.118782, 9.497295], [0.179458, 10.02687, 0.0], [0.179458, 10.02687, 3.165765], [0.179458, 10.02687, 6.33153], [0.179458, 10.02687, 9.497295], [2.751245, 10.048528, 3.165765], [2.751245, 10.048528, 6.33153], [2.751245, 10.048528, 9.497295], [4.339961, 0.11527, 1.582882], [4.339961, 0.11527, 4.748647], [4.339961, 0.11527, 7.914412], [1.483257, 3.700347, 1.582882], [1.483257, 3.700347, 4.748647], [1.483257, 3.700347, 7.914412], [1.483257, 3.700347, 11.080177], [4.283417, 3.840409, 1.582882], [4.283417, 3.840409, 4.748647], [4.283417, 3.840409, 7.914412], [-1.41233, 8.013077, 1.582882], [-1.41233, 8.013077, 4.748647], [-1.41233, 8.013077, 7.914412], [-1.41233, 8.013077, 11.080177], [1.376556, 8.134524, 1.582882], [1.376556, 8.134524, 4.748647], [1.376556, 8.134524, 7.914412], [-1.459439, 11.873457, 1.582882], [-1.459439, 11.873457, 4.748647], [-1.459439, 11.873457, 7.914412], [-1.459439, 11.873457, 11.080177], [2.944301, 4.003379, 0.0], [2.944301, 4.003379, 3.165765], [2.944301, 4.003379, 6.33153], [2.944301, 4.003379, 9.497295], [-0.081469, 7.884607, 3.165765], [-0.081469, 7.884607, 6.33153], [-0.081469, 7.884607, 9.497295], [1.30467, 1.785459, 1.582882], [1.30467, 1.785459, 4.748647], [1.30467, 1.785459, 7.914412], [1.595114, 10.135021, 1.582882], [1.595114, 10.135021, 4.748647], [1.595114, 10.135021, 7.914412], [1.595114, 10.135021, 11.080177], [4.351385, 1.062431, 0.0], [4.351385, 1.062431, 3.165765], [4.351385, 1.062431, 6.33153], [4.351385, 1.062431, 9.497295], [-1.442604, 10.926703, 3.165765], [-1.442604, 10.926703, 6.33153], [-1.442604, 10.926703, 9.497295], [0.000137, 4.782432, 1.582882], [0.000137, 4.782432, 4.748647], [0.000137, 4.782432, 7.914412], [2.871512, 7.081836, 1.582882], [2.871512, 7.081836, 4.748647], [2.871512, 7.081836, 7.914412], [2.871512, 7.081836, 11.080177], [0.21836, 1.962715, 12.557058], [0.21836, 1.962715, 15.510818], [0.21836, 1.962715, 18.464577], [2.754704, 2.111545, 12.557058], [2.754704, 2.111545, 15.510818], [2.754704, 2.111545, 18.464577], [2.754704, 2.111545, 0.0], [0.033759, 5.935364, 12.557058], [0.033759, 5.935364, 15.510818], [0.033759, 5.935364, 18.464577], [2.833933, 5.91884, 12.557058], [2.833933, 5.91884, 15.510818], [2.833933, 5.91884, 18.464577], [2.833933, 5.91884, 0.0], [0.085036, 9.783703, 12.557058], [0.085036, 9.783703, 15.510818], [0.085036, 9.783703, 18.464577], [2.744145, 9.946777, 12.557058], [2.744145, 9.946777, 15.510818], [2.744145, 9.946777, 18.464577], [2.744145, 9.946777, 0.0], [4.305986, 0.058262, 11.080178], [4.305986, 0.058262, 14.033938], [4.305986, 0.058262, 16.987698], [4.305986, 0.058262, 19.941458], [1.589529, 3.864084, 14.033938], [1.589529, 3.864084, 16.987698], [1.589529, 3.864084, 19.941458], [4.138182, 4.002829, 11.080178], [4.138182, 4.002829, 14.033938], [4.138182, 4.002829, 16.987698], [4.138182, 4.002829, 19.941458], [-1.268801, 7.844284, 14.033938], [-1.268801, 7.844284, 16.987698], [-1.268801, 7.844284, 19.941458], [1.271935, 7.977441, 11.080178], [1.271935, 7.977441, 14.033938], [1.271935, 7.977441, 16.987698], [1.271935, 7.977441, 19.941458], [1.518174, 0.041953, 14.033938], [1.518174, 0.041953, 16.987698], [1.518174, 0.041953, 19.941458], [2.953981, 4.054633, 12.557058], [2.953981, 4.054633, 15.510818], [2.953981, 4.054633, 18.464577], [-0.094406, 7.811038, 12.557058], [-0.094406, 7.811038, 15.510818], [-0.094406, 7.811038, 18.464577], [-0.094406, 7.811038, 0.0], [1.396392, 1.922382, 11.080178], [1.396392, 1.922382, 14.033938], [1.396392, 1.922382, 16.987698], [1.396392, 1.922382, 19.941458], [1.501408, 10.006443, 14.033938], [1.501408, 10.006443, 16.987698], [1.501408, 10.006443, 19.941458], [4.375224, 1.144055, 12.557058], [4.375224, 1.144055, 15.510818], [4.375224, 1.144055, 18.464577], [-1.46109, 10.853336, 12.557058], [-1.46109, 10.853336, 15.510818], [-1.46109, 10.853336, 18.464577], [-1.46109, 10.853336, 0.0], [-0.026263, 4.848927, 11.080178], [-0.026263, 4.848927, 14.033938], [-0.026263, 4.848927, 16.987698], [-0.026263, 4.848927, 19.941458], [2.89422, 7.009311, 14.033938], [2.89422, 7.009311, 16.987698], [2.89422, 7.009311, 19.941458]]}, "structure_after_relaxing_A": {"symbols": ["O", "O", "O", "O", "O", "O", "O", "O", "O", "O", "O", "O", "O", "O", "O", "O", "O", "O", "O", "O", "O", "O", "O", "O", "O", "O", "O", "O", "O", "O", "O", "O", "O", "O", "O", "O", "O", "O", "O", "O", "O", "O", "In", "In", "In", "In", "In", "In", "In", "Al", "Al", "Al", "Ga", "Ga", "Ga", "Ga", "Ga", "Ga", "Ga", "Ga", "Ga", "Ga", "Ga", "Ga", "Ga", "Ga", "Ga", "Ga", "Ga", "Ga", "O", "O", "O", "O", "O", "O", "O", "O", "O", "O", "O", "O", "O", "O", "O", "O", "O", "O", "O", "O", "O", "O", "O", "O", "O", "O", "O", "O", "O", "O", "O", "O", "O", "O", "O", "O", "O", "O", "O", "O", "O", "O", "Al", "Al", "Al", "Al", "Al", "Al", "Al", "Al", "Al", "Al", "Al", "Ga", "Ga", "Ga", "Ga", "Ga", "Ga", "Ga", "Ga", "Ga", "Ga", "Ga", "Ga", "Ga", "Ga", "Ga", "Ga", "Ga"], "cell": [[5.809, 0.0, 0.0], [-2.925066, 11.899769, 0.0], [0.0, 0.0, 21.418338]], "positions": [[0.19458, 1.899125, 0.072282], [0.202003, 1.842201, 3.180759], [0.203464, 1.845783, 6.33153], [0.201532, 1.899296, 9.478712], [2.677755, 1.899663, 3.161853], [2.67586, 1.873616, 6.33153], [2.689755, 1.919578, 9.5005], [0.041158, 5.940261, 0.070216], [0.08511, 5.771305, 3.200884], [0.049843, 5.74516, 6.33153], [0.025252, 5.709604, 9.475054], [2.876698, 6.179072, 3.141226], [2.825002, 6.118782, 6.33153], [2.839311, 6.160198, 9.477046], [0.096377, 9.828583, 0.038012], [0.164812, 10.0093, 3.167506], [0.179458, 10.02687, 6.33153], [0.157655, 9.985289, 9.495685], [2.754346, 9.992199, 3.164522], [2.751245, 10.048528, 6.33153], [2.752187, 10.002872, 9.476373], [4.317531, 0.073208, 1.623611], [4.339961, 0.11527, 4.748647], [4.33741, 0.102922, 7.909382], [1.490931, 3.750176, 1.595868], [1.483257, 3.700347, 4.748647], [1.504405, 3.711199, 7.922096], [1.543862, 3.792721, 11.157431], [4.33236, 3.885791, 1.598134], [4.283417, 3.840409, 4.748647], [4.278049, 3.824906, 7.927022], [-1.293857, 7.958402, 1.394327], [-1.41233, 8.013077, 4.748647], [-1.405299, 8.025892, 7.928717], [-1.343633, 7.909727, 11.246956], [1.306086, 8.088336, 1.468529], [1.376556, 8.134524, 4.748647], [1.35438, 8.128643, 7.931317], [-1.456672, 11.880708, 1.607219], [-1.459439, 11.873457, 4.748647], [-1.457714, 11.888866, 7.910075], [-1.435271, 11.909846, 11.020627], [2.997353, 4.047652, 0.00868], [2.95387, 4.050502, 3.156667], [2.944301, 4.003379, 6.33153], [2.977086, 4.057714, 9.543794], [-0.106818, 7.877682, 3.122139], [-0.081469, 7.884607, 6.33153], [-0.116658, 7.832956, 9.551261], [1.319587, 1.820884, 1.623418], [1.30467, 1.785459, 4.748647], [1.316277, 1.811605, 7.902808], [1.541091, 10.077677, 1.614971], [1.595114, 10.135021, 4.748647], [1.580821, 10.111844, 7.901703], [1.538098, 10.070993, 11.011654], [4.360879, 1.069242, 0.084309], [4.344406, 1.07474, 3.176468], [4.351385, 1.062431, 6.33153], [4.359919, 1.078414, 9.466759], [-1.460575, 10.920764, 3.175744], [-1.442604, 10.926703, 6.33153], [-1.45524, 10.917659, 9.46919], [0.030079, 4.87675, 1.584695], [0.000137, 4.782432, 4.748647], [0.001878, 4.762177, 7.897705], [2.899212, 7.164029, 1.561071], [2.871512, 7.081836, 4.748647], [2.868412, 7.106597, 7.89905], [2.873308, 7.048838, 11.101179], [0.225657, 1.911721, 12.531615], [0.21836, 1.962715, 15.510818], [0.221834, 1.907189, 18.468641], [2.749719, 2.08067, 12.561857], [2.754704, 2.111545, 15.510818], [2.750386, 2.094586, 18.467356], [2.691176, 1.921919, 0.06535], [0.048241, 5.957601, 12.535011], [0.033759, 5.935364, 15.510818], [0.06416, 5.97481, 18.448777], [2.816062, 5.894555, 12.535999], [2.833933, 5.91884, 15.510818], [2.839318, 5.939198, 18.494394], [2.822931, 6.114565, 0.074687], [0.090891, 9.812501, 12.560287], [0.085036, 9.783703, 15.510818], [0.085468, 9.794848, 18.462178], [2.730262, 9.993067, 12.529832], [2.744145, 9.946777, 15.510818], [2.735398, 9.941396, 18.485536], [2.72355, 9.995404, 0.077895], [4.316982, 0.085818, 11.017395], [4.305826, 0.070546, 14.023736], [4.305986, 0.058262, 16.987698], [4.299934, 0.056976, 19.970995], [1.582784, 3.858216, 14.035171], [1.589529, 3.864084, 16.987698], [1.533616, 3.822117, 19.843284], [4.210522, 3.940131, 11.241081], [4.140263, 4.009462, 14.059084], [4.138182, 4.002829, 16.987698], [4.253674, 3.978815, 19.762654], [-1.274807, 7.83731, 14.06048], [-1.268801, 7.844284, 16.987698], [-1.238637, 7.869849, 19.932334], [1.312344, 8.047343, 11.176965], [1.274426, 7.979591, 14.04297], [1.271935, 7.977441, 16.987698], [1.2712, 8.01325, 19.95603], [1.516121, 0.028657, 14.024147], [1.518174, 0.041953, 16.987698], [1.492108, 0.000559, 19.976875], [2.943404, 4.014195, 12.609802], [2.953981, 4.054633, 15.510818], [2.95185, 4.045137, 18.421347], [-0.083753, 7.852589, 12.615009], [-0.094406, 7.811038, 15.510818], [-0.084317, 7.841438, 18.447926], [-0.073008, 7.877169, -0.013452], [1.35716, 1.855292, 11.015616], [1.391561, 1.896925, 14.020112], [1.396392, 1.922382, 16.987698], [1.352494, 1.860942, 19.970829], [1.504352, 10.032909, 14.021744], [1.501408, 10.006443, 16.987698], [1.501612, 10.036227, 19.982558], [4.370517, 1.13586, 12.524088], [4.375224, 1.144055, 15.510818], [4.364355, 1.133695, 18.480173], [-1.458022, 10.857877, 12.526661], [-1.46109, 10.853336, 15.510818], [-1.4694, 10.853171, 18.473315], [-1.461125, 10.856539, 0.077618], [-0.007523, 4.814445, 11.093982], [-0.027663, 4.86298, 14.0222], [-0.026263, 4.848927, 16.987698], [0.01238, 4.911291, 19.933339], [2.891416, 6.996544, 14.023153], [2.89422, 7.009311, 16.987698], [2.90896, 7.088967, 19.941105]]}}, "run_times": ["r²SCAN relaxation of a strained layer in the DFT code, 2 runs (20 atoms): 35 to 41 s each on 16 vCPUs (AMD EPYC).", "r²SCAN bands and permittivity of a strained layer in the DFT code, 2 runs (20 atoms): 255 to 620 s each on 16 vCPUs (AMD EPYC, Intel Xeon).", "r²SCAN, HSE06, dielectric-dependent hybrid and spin–orbit levels of a strained layer in the DFT code, 2 runs (20 atoms): 111 to 257 s each on 16 vCPUs (Intel Xeon).", "r²SCAN relaxation of the superlattice (140 atoms): 108 s on 16 vCPUs (AMD EPYC)."]}